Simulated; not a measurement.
{"formula": "LaAgSe2", "space_group": "Cc", "property": "Bader charges", "method": {"name": "r²SCAN+rVV10, with Bader's analysis of the density", "program": "our DFT code", "known_error": "In our tests on over 100 crystals, our DFT code's and VASP's mean charges of an element differed by 0.01 e in the median, and by about 0.3 e at most, in perchlorates, where our DFT code's match a calculation with all the electrons."}, "notes": ["A Bader charge is not an oxidation state: in a salt it's usually smaller, and in an alloy it also counts how the atoms share the space.", "Our own script averages the atoms' charges, and gives any maximum of the density on a bond between two like atoms of a non-metal or metalloid to those atoms.", "The remaining notes are on the crystal's structure and ground state.", "r²SCAN+rVV10 puts Cu's and Ag's filled d levels too high, so such a compound's gap is typically 0.6 to 1.1 eV too narrow, and can close."], "caution": "The crystal's structure or ground state is in some doubt; see the notes after the results.", "values": {"mean_charges_e": {"Ag": 0.32, "La": 1.84, "Se": -1.08}, "mean_basin_volumes_Å3": {"Ag": 23.6, "La": 21.5, "Se": 32.8}}, "structure": {"cell": {"a": 8.464, "b": 8.296, "c": 7.545, "beta": 123.3}, "sites": [["Ag", "4a", 0, 0.1503, 0], ["La", "4a", 0.1309, 0.3711, 0.6049], ["Se", "4a", 0.3656, 0.3759, 0.083], ["Se", "4a", 0.3828, 0.1099, 0.6328]], "relaxed_in": "r²SCAN+rVV10", "starting_structure": "a calculated one from the Alexandria database"}, "ground_state": {"method": "r²SCAN+rVV10", "program": "our DFT code", "energy_above_hull_meV_per_atom": 103, "magnetic_order": "none"}, "notes_on_the_results": {"notes": ["The remaining notes are on the crystal's structure and ground state.", "The crystal's relaxation moved far from the starting structure.", "Another structure of this formula, one built by analogy with a form of LaCuSe₂, in space group P2_1/c, lies 102 meV per atom below the crystal."]}, "run_times": {"this_property": ["Our DFT code, r²SCAN+rVV10 single point with Bader charges (8 atoms, 180 k-points): 54 s on 4 vCPUs (Intel Xeon)."]}}